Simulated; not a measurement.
{"formula": "NaSnBrCl2", "space_group": "P2_1/m", "property": "Bader charges", "method": {"name": "r²SCAN+rVV10, with Bader's analysis of the density", "program": "our DFT code", "known_error": "In our tests on over 100 crystals, our DFT code's and VASP's mean charges of an element differed by 0.01 e in the median, and by about 0.3 e at most, in perchlorates, where our DFT code's match a calculation with all the electrons."}, "notes": ["Sites are numbered by element in the order of the structure's list, and are given only where an element's atoms differ by 0.05 e or more.", "A Bader charge is not an oxidation state: in a salt it's usually smaller, and in an alloy it also counts how the atoms share the space.", "Our own script averages the atoms' charges, and gives any maximum of the density on a bond between two like atoms of a non-metal or metalloid to those atoms.", "The values leave out spin–orbit coupling.", "The remaining notes are on the crystal's structure and ground state.", "The gap of a halide in r²SCAN+rVV10 is typically 25 to 35% too narrow, by our tests."], "caution": "The crystal's structure or ground state is in some doubt; see the notes after the results.", "structure": {"cell": {"a": 6.274, "b": 5.249, "c": 8.734, "beta": 74.94}, "sites": [["Na", "2e", 0.1703, 0.25, 0.0915], ["Sn", "2e", 0.2521, 0.25, 0.5832], ["Br", "2e", 0.5268, 0.25, 0.2303], ["Cl", "2e", -0.0483, 0.25, 0.8552], ["Cl", "2e", 0.9063, 0.25, 0.4452]], "relaxed_in": "r²SCAN+rVV10", "starting_structure": "a calculated one from the Alexandria database"}, "values": {"mean_charges_e": {"Na": 0.89, "Sn": 1.29, "Br": -0.74, "Cl": -0.72}, "charges_of_unlike_sites_e": {"Cl1": -0.76, "Cl2": -0.68}, "mean_basin_volumes_Å3": {"Na": 10.2, "Sn": 23.8, "Br": 43.4, "Cl": 30.0}}, "ground_state": {"method": "r²SCAN+rVV10", "program": "our DFT code", "energy_above_hull_meV_per_atom": 91, "magnetic_order": "none"}, "notes_on_the_results": {"notes": ["The remaining notes are on the crystal's structure and ground state.", "The crystal's relaxation moved far from the starting structure."]}, "run_times": {"this_property": ["Our DFT code, r²SCAN+rVV10 single point with Bader charges (10 atoms, 144 k-points): 9 s on 16 vCPUs (Intel Xeon)."]}}